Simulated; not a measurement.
{"formula": "NaMgVCl6", "space_group": "P-31c", "property": "orbital make-up of the electronic states", "method": {"name": "r²SCAN+U (U = 1 eV on V), with Löwdin's projections of the states", "program": "our DFT code", "known_error": "In our tests on eleven compounds of Cr to Ni, VASP's U, which acts on other orbitals than our DFT code's, gave the d states 1 to 9 points more of the valence edge, in one made the lowest empty state another band's, and moved the d states' centre up by up to 0.4 eV and the anion's p down by up to 0.6 in the five where those were compared, while another choice of orbitals often changes a share by 10 to 60% of itself."}, "notes": ["Our DFT code projects the states on free atoms' orbitals, made orthogonal by Löwdin's method, and our own script averages over energy, so counts and shares are approximate.", "A shell's centre is the mean energy of the middle 80% of its filled states, over all its element's atoms, and its marks are the means around their 10% and 90% points. Its count includes its share of the bonds, so a formally empty shell has one too.", "Energies are from the valence-band top, and states are counted down to −17 eV. A shell may have gaps between its marks, so its centre is a mean and needn't be a level. Weight in a distant band can pull a mark far out, and the centre too.", "The U lowers the filled states of the shell that it acts on and raises the empty ones, so these figures depend on its size.", "The shares of the highest filled and the lowest empty state are means over any states that are degenerate with them. Those within 0.3 eV can differ, since a flatter band nearby can outweigh that state.", "The rest of the states lies in shells that aren't named, such as most elements' outer s, or in no orbital, as between the atoms. Most metals' empty p shells aren't projected on, so their neighbours' counts and shares take in part of that weight.", "The remaining notes are on the crystal's structure and ground state.", "In our tests on five chlorides and bromides, the gap in r²SCAN with a U was up to 1.5 eV too narrow.", "r²SCAN+U can choose the wrong magnetic order, or give one to a crystal that really has none."], "caution": "The crystal's structure or ground state is in some doubt; see the notes after the results.", "structure": {"cell": {"a": 6.315, "c": 12.161}, "sites": [["Na", "2b", 0, 0, 0], ["Mg", "2c", "1/3", "2/3", 0.25], ["V", "2d", "2/3", "1/3", 0.25], ["Cl", "12i", 0.012, 0.3639, 0.6377]], "relaxed_in": "r²SCAN+U (U = 1 eV on V)", "starting_structure": "a calculated one from the Alexandria database"}, "values": {"filled_shells": {"V 3d": {"electrons_per_atom": 3.3, "centre_eV": -1.86, "lower_mark_eV": -4.8, "upper_mark_eV": -0.1}, "Cl 3p": {"electrons_per_atom": 5.6, "centre_eV": -2.36, "lower_mark_eV": -3.8, "upper_mark_eV": -1.1}}, "shares_within_0.3_eV_of_the_valence_band_top_percent": {"V 3d": 64, "Cl 3p": 35, "the rest": 1}, "shares_within_0.3_eV_of_the_conduction_band_bottom_percent": {"V 3d": 86, "Cl 3p": 12, "the rest": 2}, "shares_of_the_highest_filled_state_percent": {"V 3d": 60, "Cl 3p": 39, "the rest": 1}, "shares_of_the_lowest_empty_state_percent": {"V 3d": 90, "Cl 3p": 7, "the rest": 3}, "other_spins_edge_below_the_valence_band_top_eV": 0.93, "other_spins_edge_above_the_conduction_band_bottom_eV": 1.24, "top_and_bottom_have_opposite_spins": false}, "ground_state": {"method": "r²SCAN+U", "program": "our DFT code", "energy_above_hull_meV_per_atom": 0, "magnetic_order": "ferromagnetic", "kind_of_order_is_decided_in_this_method": false}, "notes_on_the_results": {"notes": ["The remaining notes are on the crystal's structure and ground state.", "The magnetic order is undecided, since the lowest states are too close to rank with confidence.", "The gap depends on the order: in r²SCAN+U and on the same k-points, another state, with opposed spins and no net moment, has a gap that is 0.17 eV wider.", "The electrons with a U may settle in several states, and this is the lowest that a search found in this cell."]}, "run_times": {"this_property": ["Our DFT code, r²SCAN+U single point with density of states (18 atoms, 75 k-points, 500-point k-mesh for the density of states, spin-polarised): 45 s on 16 vCPUs (Intel Xeon)."]}}